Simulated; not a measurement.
{"formula": "KNa2NpCl6", "space_group": "R3", "property": "refractive index and optical absorption", "method": {"name": "r²SCAN+rVV10 by independent particles, moved to HSE06's gap, without excitons, local fields, phonons or spin–orbit coupling", "program": "dft", "known_error": "We have no test on magnets, and in our tests on 54 other crystals with direct gaps over 1.2 eV, it missed the refractive index measured below the gap by 3% on average."}, "notes": ["In a magnet one shift for all transitions is crude, and those within an ion's own shell, which colour many such crystals, are missing. With Np, spin–orbit coupling could lower the edge by anything from almost nothing to about 1.2 eV, and no value from this spectrum is corrected for that. If p, d or f levels of Np form a band edge, spin–orbit coupling mixes them, which can brighten a weak or forbidden transition, though not one that parity forbids, and can shrink the spread between polarisations. r²SCAN+rVV10 misplaces the f levels of Np, so the transitions from or to them are unreliable.", "Spin–orbit coupling, which is left out, splits a partly filled f shell, and may change the gap and this spectrum markedly.", "The onsets share the error of HSE06's gap. We have no test on such magnets, and in our tests on four magnetic dioxides of actinides HSE06 missed the measured gap by 0.3 eV on average.", "The remaining notes are on the crystal's structure and ground state.", "A partly filled 5f shell has several states in r²SCAN, and a calculation can end in one that is up to 0.1 eV per atom above the lowest, with another gap and another ranking of the magnetic orders.", "The ground state's moments on neptunium are the spins alone, without the orbital moments that spin–orbit coupling brings. The real moments on neptunium, and their order, may be quite different, or they may vanish.", "r²SCAN puts the filled 5f levels of neptunium too high and the empty ones too low, so the real gap may be much wider than r²SCAN's, as it was by 1.5 to 2 eV in our tests of three dioxides.", "r²SCAN+rVV10 can choose the wrong magnetic order, or give one to a crystal that really has none."], "caution": "Some of these results are doubtful; see the notes after them.", "structure": {"cell": {"a": 7.122, "c": 19.264}, "sites": [["K", "3a", 0, 0, 0], ["Na", "3a", 0, 0, 0.2041], ["Na", "3a", 0, 0, 0.714], ["Np", "3a", 0, 0, 0.5163], ["Cl", "9b", 0.0143, 0.3481, 0.7822], ["Cl", "9b", 0.0756, 0.7203, 0.2788]], "relaxed_in": "r²SCAN+rVV10", "starting_structure": "a calculated one from the Alexandria database"}, "values": {"refractive_index_at_long_wavelengths": 1.62, "electronic_permittivity": 2.62, "refractive_index_at_589_nm": 1.64, "refractive_index_at_589_nm_by_polarisation": {"across c": 1.63, "along c": 1.65}, "birefringence_at_long_wavelengths": 0.011, "birefringence_at_589_nm": 0.014, "abbe_number": 45, "onset_of_direct_absorption_at_1_per_μm_eV": 5.17, "onset_above_band_gap_eV": 1.32, "onset_of_direct_absorption_at_10_per_μm_eV": 5.29, "direct_absorption_at_589_nm_per_μm": 0, "efficiency_of_an_ideal_solar_cell_0.5_μm_thick_by_direct_absorption_percent": 0.0}, "ground_state": {"method": "r²SCAN+rVV10", "program": "dft", "energy_above_hull_meV_per_atom": 60, "magnetic_order": "ferromagnetic", "kind_of_order_is_decided_in_this_method": false}, "notes_on_the_results": {"notes": ["Every transition is moved up by 1.91 eV, which makes the least direct gap 3.85 eV, as in HSE06. That is also its band gap.", "The transition across r²SCAN+rVV10's least direct gap, at Γ, is forbidden or nearly so: its Kane energy 2|p|²/m is under 0.01 eV. No transition at that point up to 3.0 eV higher has a mean Kane energy of 1 eV.", "Direct absorption that is under 1 per μm, but can still matter in a thick piece, begins at the least direct gap of 3.85 eV.", "Some polarisation reaches 1 per μm at 4.11 eV, but from 4.15 to 5.15 eV none does, and only at 5.29 eV do they all. By axis, it is first reached at 5.29 eV across c and 4.11 eV along c. In between, the strongest absorption falls back to 0.00 per μm, at 4.41 eV.", "Up to 11 eV, the mean ε₂, smoothed by 0.1 eV, has peaks of 1.4 at 5.5 eV and 2.9 at 8.7 eV.", "A weaker band lies below the main absorption, and the onset at 1 per μm may be either's.", "The remaining notes are on the crystal's structure and ground state.", "The magnetic order is undecided, since the lowest states are too close to rank with confidence. The spins lie 7.1 Å or more apart and hardly couple, so they would be paramagnetic at all but the lowest temperatures."]}, "run_times": {"this_property": ["HSE06 single point with band energies, 2 runs (10 atoms, 3×3×3 k-mesh, bands at 3 k-points, spin-polarised): 2.0 to 3.2 min each on 16 vCPUs (Intel Xeon).", "PBEsol+U single point, 3 runs (10 atoms, 2×2×2 k-mesh, spin-polarised): 8 to 28 s each on 4 vCPUs (Intel Xeon), summing to 53 s.", "PBEsol+U search for the lowest filling of the orbitals (10 atoms, 2×2×2 k-mesh, spin-polarised, light settings): 39 s on 4 vCPUs (Intel Xeon).", "r²SCAN+rVV10 single point with independent-particle optics, 2 runs (10 atoms, 162 k-points, spin-polarised): 73 s (1 k-point for the optics, 31 empty bands) and 5.4 min (63 empty bands, k·p interpolation between the k-points) on 16 vCPUs (Intel Xeon).", "Together these used 3.3 vCPU-hours."]}}